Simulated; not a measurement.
{"formula": "Ca2PbBr6", "space_group": "C2/m", "property": "band gap", "method": {"name": "HSE06, without phonons or spin–orbit coupling, but for the values that name the coupling", "program": "dft", "known_error": "In our tests on ten halides of Tl or Pb, HSE06 without spin–orbit coupling missed the measured gap by 0.3 eV on average, either way."}, "notes": ["HSE06's band edges were sought on its k-mesh, at points where the ground state's bands lie at or near their edges, and where its own levels pointed to a narrower gap. So a place that symmetry doesn't fix is usually taken from those bands, and is only rough.", "The change that spin–orbit coupling makes to the gap is from HSE06 made self-consistent with it.", "In our tests on five halides of Tl or Pb, HSE06's gap with the coupling was 0.4 to 1.0 eV narrower than the measured one.", "Coordinates of k are in the reciprocal axes of the conventional cell."], "values": {"band_gap_eV": 4.29, "gap_type": "indirect", "valence_top_at": "near k = (0.94, 0.15, −0.51)", "conduction_bottom_at": "zone-boundary point k = (0, 0, 0.5)", "least_direct_gap_eV": 4.35, "least_direct_gap_at": "zone-boundary point k = (0, 0, 0.5)", "band_gap_with_spin_orbit_eV": 3.67, "least_direct_gap_with_spin_orbit_eV": 3.71}, "structure": {"cell": {"a": 17.56, "b": 4.281, "c": 8.016, "beta": 96.21}, "sites": [["Ca", "4i", 0.3323, 0, 0.6618], ["Pb", "2a", 0, 0, 0], ["Br", "4i", 0.172, 0, 0.0943], ["Br", "4i", 0.1673, 0, 0.5836], ["Br", "4i", 0.4975, 0, 0.7333]], "relaxed_in": "r²SCAN+rVV10", "starting_structure": "a calculated one from the Alexandria database"}, "ground_state": {"method": "r²SCAN+rVV10", "program": "dft", "energy_above_hull_meV_per_atom": 13, "band_gap_eV": 3.8, "band_gap_with_spin_orbit_eV": 3.19, "magnetic_order": "none"}, "run_times": {"this_property": ["HSE06 single point with band energies, 2 runs (9 atoms): 9 s (15 k-points, bands at 3 k-points) and 15 s (25 k-points, bands at 7 k-points) on 16 vCPUs (AMD EPYC).", "HSE06+SOC single point with band energies (9 atoms, 15 k-points, bands at 3 k-points): 51 s on 16 vCPUs (AMD EPYC).", "Together these used 20 vCPU-minutes."]}}